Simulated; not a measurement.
{"formula": "CaCeBr6", "space_group": "C2/m", "property": "one free layer's structure and bands, and the energy to peel it off the crystal", "method": {"name": "r²SCAN+rVV10, with HSE06 for the gap that is marked so", "program": "dft", "known_error": "In our tests its exfoliation energies lay within the wide scatter of measurements for three crystals and 35% under the one measurement for a fourth, the gaps of 11 monolayers were on average a fifth narrower than tunnelling spectra give on a substrate (which itself narrows them), and the ionisation energies of three dichalcogenides were within 0.15 eV of the usual values on a substrate, so that with the narrow gaps their affinities came out 0.4 to 0.6 eV too large, while wide-gap BN's ionisation energy was 1.5 eV too small. Those tests were all without HSE06."}, "notes": ["Here k is in the reciprocal vectors of the layer's cell.", "The layer's values leave out spin–orbit coupling.", "The shortest contact between the crystal's layers is Br–Br.", "The layer was relaxed with about 14 Å of vacuum between its images, keeping its symmetry, and wasn't tested for distortions or unstable vibrations. Its cell is converged to about 0.3% by its stress, with any steps made between relaxations in fixed cells.", "The space group and the ground state are the bulk crystal's, as are the sizes of the errors in the later notes, though their warnings about the method hold for the layer too.", "The remaining notes are on the crystal's structure and ground state.", "r²SCAN leaves the 4f electron of trivalent Ce at the Fermi level, which can make an insulator a metal. A partly filled 4f shell has several states in r²SCAN, and a calculation can end in one that is up to 0.1 eV per atom above the lowest.", "The gap of a halide in r²SCAN+rVV10 is typically 25 to 35% too narrow, by our tests."], "caution": "Some of these results are doubtful; see the notes after them.", "values": {"exfoliation_energy_meV_per_Å2": 11.8, "exfoliation_energy_meV_per_atom": 70, "layer_band_gap_eV": 1.22, "layer_gap_is_direct": true, "layer_valence_top_at": "k = (0.5, −0.5)", "layer_conduction_bottom_at": "k = (0.5, −0.5)", "layer_band_gap_hse06_eV": 2.36, "layer_ionisation_energy_eV": 7.54, "layer_electron_affinity_eV": 6.33, "layer_magnetic_order": "none", "layer_thickness_between_outermost_nuclei_Å": 3.85, "layer_strain_when_freed_percent": {"least": -0.3, "greatest": 0.2}, "layer_spacing_in_the_crystal_Å": 5.81, "shortest_contact_between_layers_Å": 3.89}, "structure": {"free_layer": {"layer_group_in_its_standard_setting": "cmmm", "cell": {"a": 7.019, "b": 7.019, "gamma": 107.26}, "columns": ["element", "x", "y", "height_Å"], "atoms": [["Ca", 0.0, 0.0, 0.0], ["Ce", 0.5, 0.5, 0.0], ["Br", 0.2574, 0.2574, -1.926], ["Br", 0.7426, 0.7426, -1.926], ["Br", 0.2551, 0.7449, 0.0], ["Br", 0.7449, 0.2551, 0.0], ["Br", 0.2574, 0.2574, 1.926], ["Br", 0.7426, 0.7426, 1.926]], "relaxed_in": "r²SCAN+rVV10"}, "bulk_crystal": {"cell": {"a": 7.032, "b": 11.627, "c": 7.006, "beta": 107.16}, "sites": [["Ca", "2a", 0, 0, 0], ["Ce", "2d", 0, 0.5, 0.5], ["Br", "4i", 0.2488, 0, 0.7386], ["Br", "8j", 0.2384, 0.3345, 0.7473]], "relaxed_in": "r²SCAN+rVV10", "starting_structure": "a calculated one from the Alexandria database"}}, "ground_state": {"method": "r²SCAN+rVV10", "program": "dft", "energy_above_hull_meV_per_atom": 32, "magnetic_order": "none"}, "notes_on_the_results": {"notes": ["Where the edges lie is less sure than the gap, since other valleys may come close.", "In HSE06, by the DFT code, at the same positions and without spin–orbit coupling, the layer's gap is 2.36 eV, direct or nearly so. The crystal's gap in HSE06 is 2.35 eV.", "The remaining notes are on the crystal's structure and ground state.", "Its Ce comes out tetravalent, with no moment, which is doubtful in a compound without N, O, F or Cl: in our tests Ce was trivalent in all 30 such compounds that had a gap and a measured structure, though most of their formulas ask for that. So the real crystal, if it exists, may have moments on Ce, and then a narrower gap or none, whatever the method's usual error."]}, "run_times": {"this_property": ["r²SCAN+rVV10 single point, 7 runs (8 atoms): from 14 s to 26 s (both of those: 80 k-points) on 4 vCPUs (Intel Xeon), summing to 2.5 min.", "r²SCAN+rVV10 relaxation in a fixed cell, 5 runs (8 atoms, 16 k-points, cell with vacuum): from 9 s (4 steps) to 22 s (6 steps) on 16 vCPUs (Intel Xeon), summing to 66 s.", "r²SCAN+rVV10 single point with band energies (8 atoms, 16 k-points, bands at 20 k-points, cell with vacuum): 15 s on 16 vCPUs (Intel Xeon).", "r²SCAN+rVV10 single point with band energies (8 atoms, 16 k-points, bands at 8 k-points, cell with vacuum): 27 s on 4 vCPUs (Intel Xeon).", "HSE06 single point with band energies (8 atoms, 16 k-points, bands at 1 k-point, cell with vacuum): 2.1 min on 32 vCPUs (Intel Xeon).", "HSE06 single point with band energies (8 atoms, 63 k-points, bands at 6 k-points): 5.1 min on 16 vCPUs (Intel Xeon).", "Together these used 3.0 vCPU-hours."]}}